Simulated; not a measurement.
{"formula": "YMg3Rh8", "space_group": "R3m", "property": "plasma frequency and Fermi velocity", "method": {"name": "r²SCAN", "program": "The DFT code and BoltzTraP2 26.3.1", "known_error": "In our tests on 28 metals, its plasma frequencies missed the measured ones by 13% in the median and were mostly too high, most of all in the magnets Fe and FeSn, at 1.7 and 2.6 times the measured."}, "notes": ["BoltzTraP2 interpolated the bands from 826 irreducible k-points. The sums over the Fermi surface are at 300 K, without spin–orbit coupling. The plasma frequency is Drude's, unscreened. All electrons are taken to have one mean free path λ, which isn't calculated. Correlations that make electrons heavier are left out."], "structure": {"cell": {"a": 5.169, "c": 25.343}, "sites": [["Y", "3a", 0, 0, 0], ["Mg", "3a", 0, 0, 0.1286], ["Mg", "3a", 0, 0, 0.4984], ["Mg", "3a", 0, 0, 0.6186], ["Rh", "3a", 0, 0, 0.3121], ["Rh", "3a", 0, 0, 0.8125], ["Rh", "9b", 0.1664, 0.8336, 0.3968], ["Rh", "9b", 0.1675, 0.8325, 0.8947]], "relaxed_in": "r²SCAN", "starting_structure": "a calculated one from the Alexandria database"}, "values": {"plasma_frequency_eV": 4.69, "rms_fermi_velocity_1e5_m_per_s": 4.26, "resistivity_times_mean_free_path_1e-16_ohm_m2": 10.2, "lowest_plasma_frequency_eV": 4.48, "highest_plasma_frequency_eV": 4.8, "resistivity_times_mean_free_path_along_best_axis_1e-16_ohm_m2": 9.87, "resistivity_times_mean_free_path_along_worst_axis_1e-16_ohm_m2": 11.1}, "ground_state": {"method": "r²SCAN", "program": "dft", "energy_above_hull_meV_per_atom": 40, "magnetic_order": "none"}, "notes_on_the_results": {"notes": ["The plasma frequency is 4.80 eV in the ab plane and 4.48 along c, with a root mean square of 4.69. On their own k-mesh, these sums have 0.76 states per eV and atom at the Fermi level.", "The resistivity times λ is 9.87 × 10⁻¹⁶ Ω m² in the ab plane and 11.1 along c, with a harmonic mean of 10.2."]}, "run_times": {"this_property": ["r²SCAN single point with band energies (12 atoms, 256 k-points, bands at 48 k-points): 16 s on 4 vCPUs (AMD EPYC).", "r²SCAN single point with band energies, 6 runs (12 atoms, 256 k-points): from 20 s (bands at 132 k-points) to 50 s (bands at 320 k-points) on 16 vCPUs (Intel Xeon), summing to 3.8 min.", "BoltzTraP2, band interpolation and Boltzmann transport, 4 runs (12 atoms, 11 bands): from 3 s (48 irreducible k-points) to 10 s (826 irreducible k-points) on 4 vCPUs (AMD EPYC), summing to 23 s.", "Together these used 63 vCPU-minutes."]}}